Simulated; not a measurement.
{"formula": "SnN2F2", "space_group": "Cm", "property": "effective masses", "method": {"name": "r²SCAN+rVV10 without spin–orbit coupling or phonons, as the bare bands' conductivity masses, averaged over each edge's carriers at 300 K", "program": "The DFT code and BoltzTraP2 26.3.1", "known_error": "In our tests against HSE06 with spin–orbit coupling, r²SCAN's mean masses were 8% off for the electrons of 12 semiconductors and 13% off for the holes of nine, which were mostly too light."}, "notes": ["A carrier's mass is the harmonic mean over directions.", "The distance to the next band is the least at one k-point, among the states within 0.1 eV of the edge.", "Spin–orbit coupling on its heavy atoms can change the masses markedly.", "Values are capped at 50 mₑ. A heavier mass is only rough, and the interpolation's noise can make it far too light.", "Coordinates of k are in the reciprocal axes of the conventional cell.", "The remaining notes are on the crystal's structure and ground state.", "The gap in r²SCAN+rVV10 is typically 20 to 30% too narrow, by our tests."], "structure": {"cell": {"a": 7.47, "b": 3.851, "c": 7.587, "beta": 118.95}, "sites": [["Sn", "2a", 0, 0, 0], ["N", "2a", 0.0167, 0, 0.5605], ["N", "2a", 0.0981, 0, 0.4734], ["F", "2a", 0.3113, 0, 0.1459], ["F", "2a", 0.5353, 0, 0.8732]], "relaxed_in": "r²SCAN+rVV10", "starting_structure": "a calculated one from the Alexandria database"}, "values": {"electron_mass_mₑ": 1.4, "electron_masses_by_direction_mₑ": {"at 8° from [10−1]": 1.1, "along b": 1.3, "at 9° from [101]": 2.6}, "electron_density_of_states_mass_mₑ": 1.5, "effective_density_of_conduction_states_at_300_K_per_cm3": 4.5e+19, "conduction_bottom_at": "zone-boundary point k = (0, 0, 0.5)", "distance_to_the_next_conduction_band_eV": 1.1, "hole_mass_mₑ": 2.3, "hole_masses_by_direction_mₑ": {"along a": 1.4, "along b": 1.8, "normal to the ab plane": "over 50"}, "hole_density_of_states_mass_mₑ": 7.0, "effective_density_of_valence_states_at_300_K_per_cm3": 4.6e+20, "valence_top_at": "near k = (0, 0.67, 0)", "distance_to_the_next_valence_band_eV": 2.84}, "ground_state": {"method": "r²SCAN+rVV10", "program": "dft", "energy_above_hull_meV_per_atom": 145, "magnetic_order": "none"}, "notes_on_the_results": {"notes": ["Holes, whose edge lies at a point near k = (0, 0.67, 0): 1.40 mₑ along a, 1.78 along b and 1000 normal to the ab plane, with a harmonic mean of 2.35. Their density-of-states mass, with all bands and valleys, is 6.98 mₑ. At the edge's own wavevector, the next band lies 2.97 eV lower. Among the states within 0.1 eV of the edge, that vertical distance falls to about 2.84 eV.", "The remaining notes are on the crystal's structure and ground state.", "The crystal's relaxation began in space group P1 with 5 atoms in the primitive cell, and ended within 0.03 Å of the higher symmetry of space group Cm."]}, "run_times": {"this_property": ["r²SCAN+rVV10 single point with band energies, 5 runs (5 atoms, 108 k-points): from 6 s (bands at 298 k-points) to 7 s (bands at 320 k-points) on 16 vCPUs (AMD EPYC), summing to 32 s.", "r²SCAN+rVV10 single point with band energies (5 atoms, 108 k-points, bands at 1 k-point): 7 s on 4 vCPUs (AMD EPYC).", "BoltzTraP2, band interpolation and Boltzmann transport (5 atoms, 2 bands, 824 irreducible k-points): 21 s on 4 vCPUs (AMD EPYC).", "Together these used 10 vCPU-minutes."]}}